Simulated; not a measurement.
{"formula": "ScMnPd6", "space_group": "P4/mmm", "property": "plasma frequency and Fermi velocity", "method": {"name": "r²SCAN", "program": "The DFT code and BoltzTraP2 26.3.1", "known_error": "In our tests on 28 metals, its plasma frequencies missed the measured ones by 13% in the median and were mostly too high, most of all in the magnets Fe and FeSn, at 1.7 and 2.6 times the measured."}, "notes": ["BoltzTraP2 interpolated the bands from 3750 irreducible k-points. The sums over the Fermi surface are at 300 K, without spin–orbit coupling. The plasma frequency is Drude's, unscreened. All electrons are taken to have one mean free path λ, which isn't calculated. Correlations that make electrons heavier are left out.", "These are the figures of the magnetic order that is given, and can change much with that order.", "The remaining notes are on the crystal's structure and ground state.", "r²SCAN can give a metal moments that are too large, or that the real one lacks, and can choose the wrong order."], "caution": "The crystal's structure or ground state is in some doubt; see the notes after the results.", "values": {"plasma_frequency_eV": 3.94, "rms_fermi_velocity_1e5_m_per_s": 3.3, "resistivity_times_mean_free_path_1e-16_ohm_m2": 13.3, "lowest_plasma_frequency_eV": 3.19, "highest_plasma_frequency_eV": 4.27, "resistivity_times_mean_free_path_along_best_axis_1e-16_ohm_m2": 12.0, "resistivity_times_mean_free_path_along_worst_axis_1e-16_ohm_m2": 16.8}, "structure": {"cell": {"a": 3.939, "c": 7.883}, "sites": [["Sc", "1a", 0, 0, 0], ["Mn", "1b", 0, 0, 0.5], ["Pd", "1c", 0.5, 0.5, 0], ["Pd", "1d", 0.5, 0.5, 0.5], ["Pd", "4i", 0, 0.5, 0.2539]], "relaxed_in": "r²SCAN", "starting_structure": "a calculated one from the Alexandria database"}, "ground_state": {"method": "r²SCAN", "program": "dft", "energy_above_hull_meV_per_atom": 10, "magnetic_order": "antiferromagnetic", "kind_of_order_is_decided_in_this_method": false}, "notes_on_the_results": {"notes": ["The plasma frequency is 4.27 eV in the ab plane and 3.19 along c, with a root mean square of 3.94. On their own k-mesh, these sums have 0.83 states per eV and atom at the Fermi level.", "The resistivity times λ is 12.0 × 10⁻¹⁶ Ω m² in the ab plane and 16.8 along c, with a harmonic mean of 13.3.", "The remaining notes are on the crystal's structure and ground state.", "The magnetic order is undecided, since the lowest states are too close to rank with confidence."]}, "run_times": {"this_property": ["r²SCAN single point with band energies, 33 runs (16 atoms, 512 k-points, spin-polarised): from 38 s (bands at 44 k-points) to 97 s (bands at 289 k-points) on 16 vCPUs (AMD EPYC), summing to 40 min.", "BoltzTraP2, band interpolation and Boltzmann transport, 5 runs (16 atoms): from 7 s (24 bands, 44 irreducible k-points) to 22 s (24 bands, 1,377 irreducible k-points) on 4 vCPUs (AMD EPYC), summing to 62 s.", "BoltzTraP2, band interpolation and Boltzmann transport (16 atoms, 24 bands, 3,750 irreducible k-points): 1.8 min on 32 vCPUs (AMD EPYC).", "Together these used 12 vCPU-hours."]}}